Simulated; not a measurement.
{"reaction": "BMe2(nBu) → BMe2 + nBu", "what": "Loss of nBu from butyldimethylborane as a radical, in the gas", "ligands": {"Me": "methyl", "nBu": "butyl"}, "about": "Each species is calculated as one uncharged molecule in vacuum, in its lowest form found, whatever its form in a real solid, liquid or vapour. Molecules are chosen to fill series, and some have never been made.", "series": ["Loss of nBu from MMe2(nBu) as a radical, in the gas", "Loss of X from BMe2X as a radical, in the gas"], "method": {"program": "The DFT code, in Gaussian basis sets, with all electrons and scalar relativity (X2C).", "structures": "Shapes, conformers and spins were searched with the learned potential OrbMol-v2. The lowest few of each spin were then relaxed in PBE0-D3(BJ), which also gave the harmonic vibrations. That used x2c-TZVPPall on C and H, and the energies' basis on other atoms.", "energies": "Single points on those structures, each with a search for lower electronic states, in x2c-TZVPPall (quadruple zeta from K on) with added diffuse functions, and with no counterpoise correction. Open shells are unrestricted, and so is a singlet where that lowers it. Each species has the spin that is lowest in ωB97M-V, which is the main method. ωB97M(2) is a double hybrid.", "CCSD(T)": "On restricted Hartree–Fock orbitals, in x2c-TZVPPall, plus MP2's change on going to x2c-QZVPPall with added diffuse functions. Hf to Hg instead have cc-pwCVTZ-PP and cc-pwCVQZ-PP, with core potentials. The valence is correlated, with any shells just under it, and the rest is frozen. It isn't extrapolated to a complete basis.", "thermal_terms": "An ideal gas at 1 bar, of rigid rotors with PBE0-D3(BJ)'s unscaled harmonic vibrations. The entropy of modes under about 100 cm⁻¹ is damped by Grimme's formula. Only one conformer counts, so entropies and free energies of floppy molecules are rough. All the methods share these terms, and the spin–orbit shift.", "charges_and_bond_orders": "Intrinsic charges and spin populations come from the DFT code's own form of intrinsic atomic orbitals, and bond orders are Wiberg–Mayer indices in similar orbitals.", "spin_orbit_coupling": "Only degenerate radicals' first-order lowering is counted, from their PBE0 orbitals, or for a free atom from the DFT code's built-in PBE atom."}, "check_against_measurements": "This reaction counts as unchecked, as the check had too few cases like it. On 36 measured main-group bond enthalpies (nearly all to H, halogens or alkyls, and none of them to Ga or In), ωB97M-V is off by a mean of 10 kJ/mol (3.1%), and passes the marks that were set beforehand.", "check_of_the_search": "Of 139 random reactions that were searched again, with 2.5 times the effort and other random starts, 0 of 263 species and 2 of 32 saddles came out over 4 kJ/mol lower. The largest fall in a barrier was 41 kJ/mol (13%). The reaction enthalpies moved by a mean of 0.1 kJ/mol (0.04%). That leaves out 1 whose repeat hadn't ended.", "products_less_reactants": {"enthalpy_at_298_K_kJ_per_mol": {"ωB97M-V": 425.9, "PBE0-D3(BJ)": 404.5, "r²SCAN-D4": 383.9, "ωB97M(2)": 425.6, "CCSD(T)": 418.8}, "agreement": "The 5 values agree on its sign. They span 42 kJ/mol, or 10% of ωB97M-V's.", "its_parts_kJ_per_mol": {"ωB97M-V electronic energy": 443.4, "spin–orbit shift": 0.0, "PBE0-D3(BJ) zero-point energy": -21.4, "heating to 298 K": 3.9}, "PBE0-D3(BJ)_entropy_at_298_K_J_per_mol_K": 190, "ωB97M-V_Gibbs_energy_at_1_bar_kJ_per_mol": {"298 K": 369, "500 K": 328, "700 K": 288}, "D3(BJ)_dispersion's_part_of_PBE0's_value_kJ_per_mol": 10.1}, "the_broken_bond_in_PBE0-D3(BJ)": {"ligand": "nBu", "distances_Å": {"B–C": 1.571}, "bond_order": 1.01, "relaxed_force_constant_N_per_m": 361, "ligand's_intrinsic_charge_e": -0.13, "ligand's_Bader_charge_e": -0.66, "electronic_energy_to_part_the_unrelaxed_fragments_kJ_per_mol": 471, "their_relaxation_afterwards_kJ_per_mol": {"the rest": -7, "the ligand": -42}}, "ceilings_on_the_rate": {"method": "A rough ceiling, as no path was searched: the equilibrium constant, times the rate at which the two products would rejoin if every collision of hard spheres 5 Å across did so, and at most kT/h. A barrier to rejoining, a change of spin or the need to line up makes the real rate lower, perhaps by powers of ten. It's the forward rate alone, in the high-pressure limit, so a small molecule at a reactor's pressure can be far slower, and a surface far faster. The rates aren't checked against measurements, and an error of 10 kJ/mol changes one 8-fold at 300 °C. The methods share their entropies, whose error can be tenfold too, and isn't in the spread.", "200 °C": {"log10_of_the_rate_per_s": {"ωB97M-V": -27.0, "PBE0-D3(BJ)": -24.6, "r²SCAN-D4": -22.3, "ωB97M(2)": -26.9, "CCSD(T)": -26.2}, "spread_across_methods_in_powers_of_ten": 4.6, "in_ωB97M-V": {"set_by": "the products' parting", "ΔH_kJ_per_mol": 426, "log10_of_the_prefactor_of_exp(−ΔH/RT)_per_s": 20.1}}, "300 °C": {"log10_of_the_rate_per_s": {"ωB97M-V": -18.7, "PBE0-D3(BJ)": -16.8, "r²SCAN-D4": -14.9, "ωB97M(2)": -18.7, "CCSD(T)": -18.1}, "spread_across_methods_in_powers_of_ten": 3.8, "in_ωB97M-V": {"set_by": "the products' parting", "ΔH_kJ_per_mol": 426, "log10_of_the_prefactor_of_exp(−ΔH/RT)_per_s": 20.1}}, "400 °C": {"log10_of_the_rate_per_s": {"ωB97M-V": -12.9, "PBE0-D3(BJ)": -11.3, "r²SCAN-D4": -9.7, "ωB97M(2)": -12.9, "CCSD(T)": -12.4}, "spread_across_methods_in_powers_of_ten": 3.3, "in_ωB97M-V": {"set_by": "the products' parting", "ΔH_kJ_per_mol": 425, "log10_of_the_prefactor_of_exp(−ΔH/RT)_per_s": 20.1}}}, "species": [{"species": "BMe2(nBu)", "name": "butyldimethylborane", "formula": "C6H15B", "spin": "singlet", "starts_relaxed": {"by the learned potential": 32, "by DFT, until clearly higher": 3}, "in_PBE0-D3(BJ)": {"bonds_to_the_centre": [{"ligand": "Me", "count": 2, "distances_Å": {"B–C": 1.568}, "bond_order": 1.03, "relaxed_force_constant_N_per_m": 366, "ligand's_intrinsic_charge_e": -0.14}, {"ligand": "nBu", "count": 1, "distances_Å": {"B–C": 1.571}, "bond_order": 1.01, "relaxed_force_constant_N_per_m": 361, "ligand's_intrinsic_charge_e": -0.13}], "angles_degrees": {"C–B–C": [119, 120, 121]}, "centre's_charge_e": {"intrinsic": 0.4, "Bader": 2.0}, "dipole_moment_D": 0.06, "highest_filled_level_eV": -8.02, "orbital_gap_eV": 7.8, "zero_point_energy_kJ_per_mol": 521.2, "entropy_at_298_K_J_per_mol_K": 420, "strongest_harmonic_infrared_bands_[cm⁻¹,km/mol]": [[1326, 108], [1346, 82], [3030, 54], [3113, 88], [3124, 58]], "atoms_Å": "B 0.000 0.000 0.000; C 0.588 -0.465 -1.377; H -0.050 -0.170 -2.216; H 1.531 0.076 -1.535; H 0.807 -1.532 -1.453; C -0.591 1.445 0.147; H -0.405 2.104 -0.702; H -0.257 1.939 1.064; H -1.680 1.353 0.258; C -0.889 -1.110 5.005; C -0.453 -1.610 3.640; C -0.444 -0.521 2.579; C -0.005 -1.006 1.206; H -1.899 -0.694 4.967; H -0.223 -0.321 5.365; H -0.888 -1.909 5.749; H -1.115 -2.420 3.314; H 0.548 -2.050 3.709; H 0.213 0.291 2.910; H -1.445 -0.080 2.513; H 0.990 -1.470 1.267; H -0.645 -1.844 0.885"}}, {"species": "BMe2", "name": "dimethylboron", "formula": "C2H6B", "spin": "doublet", "⟨S²⟩_in_ωB97M-V": 0.751, "starts_relaxed": {"by the learned potential": 16, "by DFT, until clearly higher": 1}, "in_PBE0-D3(BJ)": {"bonds_to_the_centre": [{"ligand": "Me", "count": 2, "distances_Å": {"B–C": 1.544}, "bond_order": 1.09, "relaxed_force_constant_N_per_m": 382, "ligand's_intrinsic_charge_e": -0.12}], "angles_degrees": {"C–B–C": [129]}, "centre's_charge_e": {"intrinsic": 0.25, "Bader": 1.37}, "centre's_intrinsic_spin_population": 0.91, "dipole_moment_D": 1.06, "highest_filled_level_eV": -4.94, "orbital_gap_eV": 4.09, "zero_point_energy_kJ_per_mol": 193.3, "entropy_at_298_K_J_per_mol_K": 291, "strongest_harmonic_infrared_bands_[cm⁻¹,km/mol]": [[1009, 20], [1174, 29], [1328, 125], [1450, 16], [3056, 39]], "atoms_Å": "B 0.000 0.000 0.000; C -0.591 -1.391 -0.316; H -1.678 -1.278 -0.183; H -0.285 -2.186 0.365; H -0.435 -1.714 -1.353; C 0.295 1.178 -0.953; H -0.325 1.179 -1.859; H 1.333 1.023 -1.287; H 0.269 2.165 -0.491"}}, {"species": "nBu", "name": "butyl radical", "formula": "C4H9", "smiles": "[CH2]CCC", "spin": "doublet", "⟨S²⟩_in_ωB97M-V": 0.753}], "run_times": ["search over shapes, conformers and spins, with the learned potential OrbMol-v2, 3 runs (9 to 22 atoms): 27 to 74 s each on 4 vCPUs (AMD EPYC).", "PBE0-D3(BJ) relaxations and vibrations, in the DFT code (22 atoms): 94 s on 8 vCPUs (AMD EPYC).", "single points in four functionals, with PBE0's charges and bond orders, in the DFT code (22 atoms): 125 s on 8 vCPUs (Intel Xeon).", "PBE0-D3(BJ) relaxations and vibrations, in the DFT code, 2 runs (9 to 13 atoms): 25 to 55 s each on 4 vCPUs (AMD EPYC).", "single points in four functionals, with PBE0's charges and bond orders, in the DFT code, 2 runs (9 to 13 atoms): 35 to 56 s each on 4 vCPUs (AMD EPYC).", "CCSD(T) in a triple-zeta basis, and MP2 in a quadruple-zeta one, in the DFT code (22 atoms): 329 s on 16 vCPUs (AMD EPYC).", "CCSD(T) in a triple-zeta basis, and MP2 in a quadruple-zeta one, in the DFT code, 2 runs (9 to 13 atoms): 32 to 103 s each on 8 vCPUs (AMD EPYC).", "PBE0-D3(BJ) single points of the two unrelaxed fragments, in the DFT code (9 atoms): 9 s on 4 vCPUs (AMD EPYC)."]}